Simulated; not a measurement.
{"formula": "RbLa2Br7", "space_group": "Cmmm", "property": "relaxed structure and formation energy", "method": {"name": "r²SCAN+rVV10", "program": "dft"}, "notes": ["The hull is built from a list of measured and predicted phases of these elements, in the same method. Most of those were relaxed by a learned potential and then loosely by DFT, which in a few left the potential's cell as it was.", "A label such as Br1 counts that element's sites, in the structure's order.", "The formation energy is relative to bcc Rb, double hcp La and solid Br₂.", "Our list of phases has no other structure of this formula, so none was compared.", "The gap of a halide in r²SCAN+rVV10 is typically 25 to 35% too narrow, by our tests."], "values": {"formation_energy_eV_per_atom": -2.161, "energy_above_hull_meV_per_atom": 97, "cohesive_energy_eV_per_atom": 4.13, "band_gap_eV": 3.61, "gap_is_direct": false, "least_direct_gap_eV": 3.63, "density_g_per_cm3": 3.85, "volume_Å3_per_atom": 39.78, "magnetic_order": "none", "dimensions_of_bonding": 3, "is_polar": false, "nearest_neighbours_Å": {"La–Br": 2.92, "Rb–Br": 3.93}, "neighbours": {"Rb": "10 Br (8 at 3.93 and 2 at 4.07 Å)", "La": "7 Br at 2.92 to 3.05 Å [LaBr₇ pentagonal bipyramid]", "Br1": "2 La at 2.94 Å (180° apart)", "Br2": "2 La at 2.92 Å (166° apart) and 1 Rb at 4.07 Å", "Br3": "2 La at 3.01 and 3.05 Å (107° apart) and 2 Rb at 3.93 Å"}, "lowest_mixture_of_other_formulas": [{"formula": "LaBr3", "space_group": "P6_3/m", "share_of_atoms": 0.6, "formation_energy_eV_per_atom": -2.301, "structure_is_from": "the Materials Project"}, {"formula": "Rb2LaBr5", "space_group": "Pnma", "share_of_atoms": 0.4, "formation_energy_eV_per_atom": -2.195, "structure_is_from": "the Materials Project"}], "energy_above_that_mixture_meV_per_atom": 97}, "structure": {"cell": {"a": 9.3, "b": 14.735, "c": 5.805}, "sites": [["Rb", "2a", 0, 0, 0], ["La", "4j", 0, 0.3004, 0.5], ["Br", "2c", 0.5, 0, 0.5], ["Br", "4i", 0, 0.2763, 0], ["Br", "8q", 0.1887, 0.134, 0.5]], "relaxed_in": "r²SCAN+rVV10", "before_relaxation": {"source": "a calculated one from the Alexandria database", "space_group": "Cmmm", "cell": {"a": 9.374, "b": 14.994, "c": 5.876}, "sites": [["Rb", "2a", 0, 0, 0], ["La", "4j", 0, 0.3018, 0.5], ["Br", "2c", 0.5, 0, 0.5], ["Br", "4i", 0, 0.2863, 0], ["Br", "8q", 0.1879, 0.1368, 0.5]]}}, "notes_on_the_results": {"notes": ["DFT reaches this structure both by itself and after a learned potential has taken the relaxation's first steps. No distortion of lower symmetry was looked for, except any that an order of spins or orbitals brings, so the crystal may be unstable against one.", "Through its 7 Br, La shares edges with 2 La, and corners with 3 La. That count leaves out Rb.", "No moments survive from a start with parallel spins.", "The band gap is indirect, from Γ to a point near k = (0.33, 0.67, 0). The least direct gap lies at the zone-boundary point k = (0, 0, 0.5). Here k is in the reciprocal axes of the conventional cell."], "on_the_method": {"known_error": "On compounds with a large volume per atom in our tests, it missed measured formation enthalpies by 0.06 eV per atom and volumes by 1.7% on average. Its competing phases and elements may have used any of our builds. Put on one zero, their energies agreed within 0.13 meV per atom in nine of ten, but about one magnetic run in fifty ended in another state."}}, "run_times": {"relaxation_and_ground_state": ["The learned potential PET-MAD, first guess at the structure, which DFT may not use (10 atoms): 11 s on 4 vCPUs (AMD EPYC).", "r²SCAN+rVV10 single point, 2 runs (10 atoms, 24 k-points, spin-polarised): 10 to 11 s each on 4 vCPUs (AMD EPYC).", "r²SCAN+rVV10 relaxation, 3 runs (10 atoms): from 8 s (16 k-points, 4 steps) to 12 s (24 k-points, 3 steps) on 4 vCPUs, summing to 31 s.", "r²SCAN+rVV10 relaxation (10 atoms, 96 k-points, 2 steps): 11 s on 16 vCPUs (Intel Xeon).", "r²SCAN+rVV10 single point with band energies, 2 runs (10 atoms, 24 k-points): 4 s (bands at 35 k-points) and 7 s (bands at 49 k-points) on 16 vCPUs (AMD EPYC).", "Together these used 10 vCPU-minutes."]}}